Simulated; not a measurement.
{"formula": "K4B10O15(OH)4", "space_group": "C2/c", "property": "point defect", "of": {"defect": "H vacancy", "site": ["H", "8f", 0.1684, 0.0912, 0.8451]}, "method": {"name": "HSE06 supercell at one k-point, with the atoms held where r²SCAN left them after a search in PBEsol, and corrected for its size", "program": "VASP 6.6.1, with our DFT code for the band gap and the permittivities, and pydefect 0.10.1 for the correction"}, "notes": ["The remaining notes are on the crystal's structure and ground state.", "The gap in r²SCAN is typically 20 to 30% too narrow, by our tests."], "caution": "Some of these results are doubtful; see the notes after them.", "structure": {"cell": {"a": 18.021, "b": 6.852, "c": 13.239, "beta": 95.19}, "sites": [["K", "8f", 0.0611, 0.1333, 0.4326], ["K", "8f", 0.2162, 0.3907, 0.347], ["H", "8f", 0.0625, 0.3428, 0.2239], ["H", "8f", 0.1684, 0.0912, 0.8451], ["B", "8f", 0.036, 0.34, 0.83], ["B", "8f", 0.0828, 0.1569, 0.6879], ["B", "8f", 0.109, 0.3909, 0.9977], ["B", "8f", 0.1303, 0.1645, 0.1453], ["B", "8f", 0.2259, 0.4038, 0.0993], ["O", "4e", 0, 0.5392, 0.25], ["O", "8f", 0.019, 0.2063, 0.6299], ["O", "8f", 0.0731, 0.4598, 0.9104], ["O", "8f", 0.0887, 0.2327, 0.0495], ["O", "8f", 0.0939, 0.2267, 0.233], ["O", "8f", 0.0957, 0.2191, 0.7866], ["O", "8f", 0.136, 0.0474, 0.6455], ["O", "8f", 0.1739, 0.4949, 0.0317], ["O", "8f", 0.2049, 0.0123, 0.8883], ["O", "8f", 0.2089, 0.2414, 0.1503]], "relaxed_in": "r²SCAN", "starting_structure": "a measured one from the Crystallography Open Database"}, "values": {"stable_charges": null, "transition_levels": null}, "ground_state": {"method": "r²SCAN", "program": "our DFT code", "energy_above_hull_meV_per_atom": 0, "magnetic_order": "none"}, "notes_on_the_results": {"notes": ["Charges from +1 to −1 were calculated, in a supercell of 148 atoms whose images lie 9.6 Å apart. There, at one mean-value k-point, away from Γ, VASP relaxed six defect structures with PBEsol, and then, with r²SCAN, the best at each charge that the defect held. A relaxation stops, often at its first step in the second functional, once it is predicted to gain under 4 meV more in the first or 8 meV in the second, and that gain is counted. One that runs out of steps may have up to 50 meV left. The size correction (after Kumagai and Oba) uses a static permittivity of 4.8 to 5.6 by axis. Of two sites it is on the one that is lowest at a charge of −1, by 0.65 eV in PBEsol. Its other charges were started only there, and on another site its levels may differ.", "VASP then ran HSE06 on three of the defect's structures and on the perfect cell, with the atoms held. Those are the states that were stable in r²SCAN or might become so, and the hybrid hasn't tested any other charge. The valence-band top is the perfect cell's highest level, moved by r²SCAN's step from its k-point to the true top, and the gap of 7.0 eV is HSE06's by our DFT code.", "Its levels in HSE06 aren't settled, since not every run finished soundly.", "Counting from the valence-band top, the study from r²SCAN's energies, in the same gap, has (0/−1) at 2.02 eV.", "These further numbers aren't settled. By HSE06's own states, at 0 and −1, (0/−1) lies 1.96 eV above the valence-band top."], "on_the_method": {"known_error": "This sort of defect wasn't checked systematically, but donors' levels deeper than 0.1 eV were 0.3 eV from measured ones on average, and anion vacancies' 0.5 eV."}}, "run_times": {"this_property": ["Our DFT code, r²SCAN single point (74 atoms, 15 k-points): 25 s on 16 vCPUs (Intel Xeon).", "Our DFT code, HSE06 single point with band energies (74 atoms, 9 k-points, bands at 1 k-point): 3.9 min on 32 vCPUs (Intel Xeon).", "Our DFT code, r²SCAN single point with band energies (74 atoms, 30 k-points, bands at 4 k-points): 21 s on 16 vCPUs (Intel Xeon).", "Our DFT code, r²SCAN DFPT Γ-point phonons, permittivity and Born charges with their ground state (74 atoms, 15 k-points, further k-points of its own for the field's response): 6.8 min on 16 vCPUs (Intel Xeon).", "pydefect, finite-size charge corrections, 6 runs: 1 to 5 s each on 4 vCPUs, summing to 16 s.", "Its runs, timed or not, include those on the perfect crystal, and the semilocal search for the defect's structures."]}}